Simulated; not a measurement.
{"formula": "ScZrC", "space_group": "C2/m", "property": "electric field gradients and quadrupole couplings", "method": {"name": "r²SCAN", "program": "our DFT code", "known_error": "In our tests on 74 crystals, 83 quadrupole couplings of various elements lay typically 10% from the measured ones, and within 25% four times in five, though small ones can be far off."}, "notes": ["The gradients are for atoms at rest. Vzz is the tensor's principal value of largest size. A coupling is the size of eQVzz/h, for the isotope's tabulated quadrupole moment Q (Stone, IAEA, INDC(NDS)-0833, 2021). A site's number counts its element's sites in the structure's order."], "caution": "Some of these results are doubtful; see the notes after them.", "structure": {"cell": {"a": 11.074, "b": 3.329, "c": 5.769, "beta": 100.45}, "sites": [["Sc", "4i", 0.1158, 0, 0.3762], ["Zr", "4i", 0.3868, 0, 0.1304], ["C", "2a", 0, 0, 0], ["C", "2d", 0, 0.5, 0.5]], "relaxed_in": "r²SCAN", "starting_structure": "a calculated one from the Alexandria database"}, "values": {"sites": {"Sc": {"Vzz_1e21_V_per_m2": -0.61, "asymmetry": 0.46, "Vzz_axis": "at 60° to its shortest bond (to C)", "isotope": "45Sc", "quadrupole_coupling_size_MHz": 3.23, "highest_NQR_line_MHz": 0.677}, "Zr": {"Vzz_1e21_V_per_m2": -1.54, "asymmetry": 0.88, "isotope": "91Zr", "quadrupole_coupling_size_MHz": 6.56, "highest_NQR_line_MHz": 1.77}, "C1": {"Vzz_1e21_V_per_m2": 0.89, "asymmetry": 0.21}, "C2": {"Vzz_1e21_V_per_m2": 0.91, "asymmetry": 0.72}}}, "ground_state": {"method": "r²SCAN", "program": "our DFT code", "energy_above_hull_meV_per_atom": 50, "magnetic_order": "none"}, "repeats": [{"of": "a calculation of field gradients", "report": ["Electric field gradients at Sc, by VASP in r²SCAN, for the crystal at rest. Vzz is the tensor's principal value of largest size, in 10²¹ V/m², and η its asymmetry. C_Q is the size of eQVzz/h, for ⁴⁵Sc, which has spin 7/2 and Q = −220 mb. Every atom is held where it was in our DFT code's calculation of the field gradients.", "Sc: Vzz = −0.62 at 60° to its shortest bond (to C) and η = 0.42, so ⁴⁵Sc has C_Q = 3.31 MHz and its highest NQR line at 0.697 MHz.", "Vzz at other sites: Zr +1.43 (with η = 0.98, so of unsure sign), C1 +0.94, C2 +0.96.", "In our tests in r²SCAN, gradients of under 10²¹ V/m² differed between the two codes by 0.09 × 10²¹ or more at one site in ten.", "The number of sites follows from the structure, which the repeat holds, so it isn't checked."]}], "notes_on_the_results": {"notes": ["At Zr, C1 and C2, a coarser mesh of k-points may change the gradient by up to a quarter, or by 0.04 × 10²¹ V/m² where it is small.", "Where the asymmetry is near 1, Vzz's sign and axis say little."]}, "run_times": {"this_property": ["Our DFT code, r²SCAN single point with electric field gradients, 2 runs (6 atoms): 11 s (1,920 k-points) and 24 s (3,960 k-points) on 16 vCPUs (AMD EPYC)."]}}